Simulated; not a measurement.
{"formula": "AlN", "space_group": "P6_3mc", "property": "the elastic constants, and the bulk, shear and Young's moduli", "method": {"name": "small strains, starting from the crystal as relaxed in vdW-DF2", "program": "VASP 6.6.1", "run_in": "vdW-DF2", "as_run": ["VASP strained the relaxed crystal, in vdW-DF2."], "in_general": "The cell is strained slightly along each independent direction, its atoms are relaxed, and the elastic constants are read from the stresses, in the ground state's own method and magnetic order. The moduli are Hill's means for a dense polycrystal at 0 K. They say how a perfect crystal gives at first, and nothing of when it yields or breaks. Our DFT code, VASP or ABINIT gives the forces and stresses, and our own scripts fit the constants to them. Outside our DFT code they also relax the atoms, and they correct VASP's stress for its cutoff."}, "notes": ["VASP strained the relaxed crystal, in vdW-DF2."], "structure": {"cell": {"a": 3.153, "c": 5.081}, "sites": [["Al", "2b", "1/3", "2/3", 0], ["N", "2b", "1/3", "2/3", 0.3801]], "relaxed_in": "vdW-DF2", "starting_structure": "a measured one from the Crystallography Open Database"}, "values": {"bulk_modulus_in_GPa": 181, "shear_modulus_in_GPa": 130, "Young's_modulus_in_GPa": 315}, "notes_on_the_results": {"notes": ["Elastic constants in GPa (atoms relaxed under strains of about 1%, x along a and y in the plane of a and b): C₁₁ = 374, C₁₂ = 109, C₁₃ = 74.8, C₃₃ = 369, C₄₄ = 117.", "A polycrystal, by Hill's mean: bulk modulus 181 GPa, shear modulus 130 GPa, Young's modulus 315 GPa, Poisson's ratio 0.21."]}, "run_times": {"this_calculation": ["The learned potential PET-OMat, finite-difference Hessian to precondition DFT's relaxation, 4 runs (4 atoms): 10 to 11 s each on 4 vCPUs (AMD EPYC), summing to 43 s.", "VASP, vdW-DF2 relaxation in a fixed cell for the elastic constants, 4 runs (4 atoms, 486 k-points): from 20 s to 43 s (both of those: 3 steps) on 16 vCPUs (AMD EPYC), summing to 2.2 min.", "Together these used 39 vCPU-minutes."]}}